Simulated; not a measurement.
{"formula": "Co2ZnGe", "space_group": "Fm-3m", "property": "surface energy and work function", "of": {"face": "(1 0 0)", "termination": "half a plane of ZnGe, with 2 Co at 1.39 Å beneath it as cut"}, "method": {"name": "r²SCAN on a slab", "program": "dft", "known_error": "In our r²SCAN tests on four faces of Fe and Ni, work functions were 0.25 to 1.0 eV too low, and Fe's mean surface energy matched measurement; other magnets' are untested."}, "notes": ["Those differ slightly, which adds to the error of any difference between the runs, and can by itself fail a check.", "The slab was started in the crystal's magnetic order, and no other was tried at the face.", "The surface stress is rough: in our test on one face of a metal, it went from 0.8 to 1.9 N/m with the mesh and the thickness.", "The moments are sizes, for each element's outermost atoms, however deep those lie. Each is within a sphere whose radius is about 0.4 of its atom's shortest bond, so a change in that bond at the face changes the value by that alone.", "The cut leaves half of one plane on each side, and a face that ends in a whole plane can have very different values.", "The cut breaks 24.2 Co–Ge (2.46 Å), 24.2 Co–Zn (2.46 Å), 24.2 Zn–Ge (2.79 to 2.87 Å) and 12.1 Co–Co (2.79 Å) bonds per nm², for the two new faces together.", "The slab is bare and stoichiometric. A learned potential (PET-OMat) chose its cut and starting positions, from which r²SCAN relaxed it. A reconstruction may have been missed, and no other thickness was tried.", "The remaining notes are on the crystal's structure and ground state.", "r²SCAN puts the magnetic metals Cr, Fe and Co too low in energy beside many of their compounds, so one that has been made can seem unstable, most of all where that element is among its competing phases.", "r²SCAN can give a metal moments that are too large, or that the real one lacks, and can choose the wrong order."], "caution": "The crystal's structure or ground state is in some doubt; see the notes after the results.", "structure": {"cell": {"a": 5.691}, "sites": [["Co", "8c", 0.25, 0.25, 0.25], ["Zn", "4a", 0, 0, 0], ["Ge", "4b", 0.5, 0.5, 0.5]], "relaxed_in": "r²SCAN", "starting_structure": "a calculated one from the Materials Project", "slab": {"atoms": 32, "thickness_A": 11.2, "surface_cell": {"a": 5.75, "b": 5.75, "gamma": 90.0}}}, "values": {"surface_energy_J_per_m2": 2.09, "work_function_eV": 4.28, "tensile_surface_stress_averaged_over_directions_N_per_m": 1.6, "outer_atoms_move_out_from_slab_middle_A": {"Zn": -0.07, "Ge": -0.11}, "moment_within_spheres_of_topmost_atoms_μB": {"Co": 1.19}, "their_moment_within_spheres_in_the_crystal_μB": {"Co": 0.76}}, "ground_state": {"method": "r²SCAN", "program": "dft", "energy_above_hull_meV_per_atom": 50, "magnetic_order": "antiferromagnetic"}, "notes_on_the_results": {"notes": ["The remaining notes are on the crystal's structure and ground state.", "In its magnetic order, a distortion strains the crystal by up to 2.1%, which is averaged out in the structure that is given."]}, "run_times": {"this_property": ["The learned potential PET-OMat, first guess at the structure, which DFT may not use (8 atoms): 8 s on 4 vCPUs (Intel Xeon).", "The learned potential PET-OMat, screening and relaxations of candidate slabs, 3 runs (at most 96 atoms): from 37 s (1 face) to 86 s (7 faces) on 16 vCPUs (AMD EPYC), summing to 2.9 min.", "r²SCAN relaxation in a fixed cell (24 atoms, 63 k-points, spin-polarised, cell with vacuum, 7 steps): 7.6 min on 16 vCPUs (AMD EPYC).", "r²SCAN relaxation in a fixed cell, 2 runs (32 atoms, 54 k-points, spin-polarised, cell with vacuum): 41 min (5 steps) and 95 min (8 steps) on 32 vCPUs (AMD EPYC).", "r²SCAN single point (24 atoms, 140 k-points, spin-polarised, cell with vacuum): 4.5 min on 16 vCPUs (AMD EPYC).", "r²SCAN single point, 8 runs (spin-polarised): from 20 s (8 atoms, 2,240 k-points) to 7.2 min (64 atoms, 56 k-points, cell with vacuum) on 16 vCPUs (AMD EPYC), summing to 23 min.", "r²SCAN relaxation in a fixed cell, with its SCF unconverged, 2 runs (32 atoms, 54 k-points, spin-polarised, cell with vacuum): 14 to 18 min each on 16 vCPUs (AMD EPYC).", "r²SCAN relaxation in a fixed cell, 2 runs (spin-polarised, cell with vacuum): 2.1 min (32 atoms, 49 k-points, 6 steps) and 5.0 min (64 atoms, 27 k-points, 5 steps) on 16 vCPUs (AMD EPYC).", "Together these used 93 vCPU-hours.", "These runs were for 5 cuts of its faces together."]}}